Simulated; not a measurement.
{"formula": "La2CoPt3As4", "space_group": "P-4m2", "property": "magnetic ground state among collinear orders", "method": {"name": "r²SCAN", "program": "dft", "known_error": "On metals of V to Ni other than oxides and halides in our tests, it told rightly whether a magnet has a net moment or is an antiferromagnet in 82 of 96, made strong magnets' net moments 14% too large on average, and gave moments to 13 of 22 that have no magnetic order. Its competing phases and elements may have used any of our builds. Put on one zero, their energies agreed within 0.13 meV per atom in nine of ten, but about one magnetic run in fifty ended in another state."}, "notes": ["The moments are spins alone, and a site's is that within a sphere whose radius is about 0.4 of its atom's shortest bond.", "A label such as Pt1 counts that element's sites, in the structure's order.", "The values with spin–orbit coupling rest on a further run, with no atom moved and the spins started along c. All the others leave it out.", "The polarisation is averaged over about 0.1 eV.", "Moments that are too large can reverse the polarisation's sign, as they do in iron.", "r²SCAN puts the magnetic metals Cr, Fe and Co too low in energy beside many of their compounds, so one that has been made can seem unstable, most of all where that element is among its competing phases.", "In our tests r²SCAN made most magnetic metals' net moments too large, a few by over half. A weak moment can be several times too large, and even a large one may not be real."], "caution": "Some of these results are doubtful; see the notes after them.", "structure": {"cell": {"a": 4.417, "c": 9.904}, "sites": [["La", "2g", 0, 0.5, 0.2462], ["Co", "1a", 0, 0, 0], ["Pt", "1b", 0.5, 0.5, 0], ["Pt", "2g", 0, 0.5, 0.6193], ["As", "1c", 0.5, 0.5, 0.5], ["As", "1d", 0, 0, 0.5], ["As", "2g", 0, 0.5, 0.8721]], "relaxed_in": "r²SCAN", "starting_structure": "a calculated one from the Alexandria database"}, "values": {"magnetic_order": "ferromagnetic", "kind_of_order_is_decided_in_this_method": false, "net_moment_μB_per_formula_unit": 1.51, "magnetisation_T": 0.091, "site_moments_μB": {"La": -0.05, "Co": 1.67, "Pt1": 0.12}, "spin_polarisation_at_fermi_level_percent": 22, "with_spin_orbit": {"sizes_of_spin_moments_μB": {"Co": 1.67}, "net_spin_moment_μB_per_formula_unit": 1.5}, "without_it_on_the_same_k_points": {"sizes_of_spin_moments_μB": {"Co": 1.67}, "net_spin_moment_μB_per_formula_unit": 1.48}, "list_of_orders": [{"order": "spins opposed in none of the Co–Co pairs at 4.42 Å and all at 9.90 Å", "energy_meV_per_magnetic_atom": -0.3}, {"order": "parallel spins", "energy_meV_per_magnetic_atom": 0}, {"order": "spins opposed in none of the Co–Co pairs at 4.42 Å and half at 9.90 Å", "energy_meV_per_magnetic_atom": 0.2}, {"order": "spins opposed in 1/4 of the Co–Co pairs at 4.42 Å and none at 9.90 Å", "energy_meV_per_magnetic_atom": 29}, {"order": "spins opposed in all of the Co–Co pairs at 4.42 Å and all at 9.90 Å", "energy_meV_per_magnetic_atom": 65}]}, "ground_state": {"method": "r²SCAN", "program": "dft", "energy_above_hull_meV_per_atom": 95}, "notes_on_the_results": {"notes": ["By their coarse meshes of k-points, the list's energies can be several meV off.", "The magnetic order is undecided, since the lowest states are too close to rank with confidence. One of them has opposed spins and no net moment, and the values are for another.", "This is the lowest state found from nine collinear starts. The list's distances and energies, per Co, are from rougher runs with fewer k-points, on the structure relaxed from parallel spins. With the full k-points, and relaxed only where that promised a gain, the best other state lies 0.1 meV per Co higher. The list leaves out further states, from +55 up."]}}